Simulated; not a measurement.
{"fragment": "MoBr2", "formula": "MoBr2", "face": "tetragonal MoSi₂(110)", "about": "Part of a network of reactions for the thermal atomic layer deposition of MoSi2 on itself. The slab was cut from the crystal at rev-vdW-DF2's lattice (a = 3.215, c = 7.867 Å), and is 6.8 Å thick, with its lowest 50% of atoms held and Mo and Si outermost. In rev-vdW-DF2 its surface energy is 8% above that of the lowest face that was tried, (112), at chemical potentials midway between those of the film's equilibria with its two neighbouring solids. In rev-vdW-DF2's tests of this slab with Cl, CO and an adatom, a finer k-mesh than the energies' moved an energy of adsorption by up to 0.005 eV (0.2%), a wider cell (where the site was the same) by 0.007 eV (0.3%), and more held layers by 0.04 eV (2.1%), where the percentages are of those energies' mean size. The film is taken to be this form of the crystal, though it may grow in another, or be amorphous.", "method": "Plane-wave PAW DFT. rev-vdW-DF2 made the structures and vibrations, from starts that learned potentials proposed, and r²SCAN+rVV10, optB88-vdW and RPBE are single points on those structures. optB88-vdW is close kin to rev-vdW-DF2, so their agreement shows little, and RPBE has no dispersion, so it binds large fragments too weakly. A star marks what is adsorbed. Each fragment is alone in its cell on a clean face, where a film that grows is crowded and rough. Energies are electronic, with no zero-point energy unless they say so. The slab is Mo28Si56, with its lowest 42 atoms held, in a cell of 1.25 nm² by 22.5 Å, with a dipole correction. Its k-mesh is 2×2 shifted for structures and 3×3 for energies, which are extrapolated from a Gaussian smearing of 0.2 eV. Each energy had a search for lower electronic states. rev-vdW-DF2's also tested for a magnet, and the other methods have spin only where it found one. Free molecules and solids were relaxed in rev-vdW-DF2 too, in cells and meshes of their own, and each method has one cutoff for them and the slab. Atoms count as bonded within 1.22 times the sum of their covalent radii plus 0.1 Å, and hollows of different stacking aren't told apart. Wavenumbers are with the slab held still, so by the reduced mass the stretch of a bond to one of its atoms is too low, by up to about half where that atom is much the lighter.", "search": "The learned potential PET-MAD relaxed 112 starts, which were made by docking it at random sites. It then tried 64 changes to the lowest. Another learned potential relaxed 144 more starts. DFT relaxed 3 of the proposed structures.", "known_errors": ["Against 9 binding energies of H, O and small molecules on Ru, Rh and Ir, derived from measurements, the mean absolute error was 0.33 eV (29% of the mean size) in rev-vdW-DF2, 0.49 (43%) in r²SCAN+rVV10, 0.33 (29%) in optB88-vdW and 0.29 (25%) in RPBE. In rev-vdW-DF2, all of them were too strong. RPBE's error is mostly that of NH₃ and two alkanes, which it binds too weakly or not at all. In rev-vdW-DF2, 7 differences between them of over 0.2 eV (0.61 on average) were 25% off, and 100% had the right sign. So rev-vdW-DF2 missed our pass mark (0.2 eV and 25%, with differences under 50% off and 85% right in sign). Trends between faces are barely tested. No measured case had a halogen, a precursor or a large ligand, or was on Mo or a compound.", "In all 26 whole reactions that were checked against tabulated enthalpies (of metal halides, carbonyls and RuO₄), all four methods put the way from the gaseous precursor to the film too far uphill, by a mean 1.6 to 1.9 eV a molecule (47% to 57% of the mean size). Their spread doesn't show this error, and how it's shared among the steps is unknown.", "A random 75 early fragments were searched again, about three times as hard and from another seed. In rev-vdW-DF2 that found a state over 0.1 eV lower (3% of a mean formation energy) in 6 of them, by at most 0.8 eV. The larger ones among them had had about 50 to 65 starts on PET-MAD, where later ones have 112."], "formation_energy_eV": {"reaction": "Mo(solid) + 2 HBr(g) → MoBr2* + H2(g)", "rev-vdW-DF2": -2.57, "r²SCAN+rVV10": -2.74, "optB88-vdW": -2.74, "RPBE": -1.77, "range": "0.97 eV, 40% of their mean size (0.17 eV without RPBE)", "signs": "agree"}, "in_rev-vdW-DF2": {"bonded": "Mo to 2 Mo and 2 Si; Br to 1 Mo (×2)", "bonds_to_the_slab_Å": {"Mo1–Si(s)": [2.34, 2.35], "Mo1–Mo(s)": [2.65, 3.2], "Br2–Mo(s)": [2.79], "Br3–Mo(s)": [2.69]}, "own_bonds_Å": {"Mo1–Br2": 2.52, "Mo1–Br3": 2.55}, "bader_charge_e": -0.64, "bader_charges_e": {"Mo1": 0.37, "Br2": -0.51, "Br3": -0.5}, "work_function_eV": {"clean": 4.45, "with_it": 4.63}, "d_band_centre_of_the_bonded_atoms_when_clean_eV": -0.11, "largest_move_of_a_slab_atom_Å": 0.23, "wavenumbers_cm-1": "41 51 61 93 117 162 172 218 258", "poses_and_their_eV_above_it_on_the_structures_mesh": [["Mo to 2 Mo and 2 Si; Br to 1 Mo (×2)", 0.0], ["Mo to 2 Mo and 2 Si; Br to 1 Mo (×2)", 0.06], ["Mo to 3 Mo and 3 Si; Br to 1 Mo (×2)", 0.49]], "structure_Å": "Mo1 0.00 0.00 1.81; Br2 -1.80 1.51 2.74; Br3 1.83 -1.57 2.65; Si(s) -0.68 -1.41 0.06; Si(s) 1.31 0.93 0.10; Mo(s) 1.98 -1.72 -0.03; Mo(s) -1.43 1.27 -0.02"}, "run_times": ["a search for a fragment's poses with the learned potential PET-MAD (87 atoms): 361 s on 16 vCPUs (Intel Xeon).", "relaxations with a learned potential, and not DFT (87 atoms): 17 s on one shared H100.", "rev-vdW-DF2 relaxation of a slab, 4 runs (84 to 87 atoms): 23 to 651 s each on 16 vCPUs (AMD EPYC, Intel Xeon).", "rev-vdW-DF2 single point on a slab, with a search for lower electronic states, 3 runs (84 to 87 atoms): 35 to 324 s each on 16 vCPUs (AMD EPYC, Intel Xeon).", "r²SCAN+rVV10 single point on a slab, with a search for lower electronic states, 2 runs (84 to 87 atoms): 149 to 251 s each on 16 vCPUs (Intel Xeon).", "optB88-vdW single point on a slab, with a search for lower electronic states, 2 runs (84 to 87 atoms): 47 to 63 s each on 16 vCPUs (AMD EPYC, Intel Xeon).", "RPBE single point on a slab, with a search for lower electronic states, 2 runs (84 to 87 atoms): 43 to 101 s each on 16 vCPUs (Intel Xeon).", "rev-vdW-DF2 force constants of an adsorbate by finite differences in the DFT code (87 atoms): 211 s on 16 vCPUs (AMD EPYC)."]}